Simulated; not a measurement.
{"formula": "Bi2Pt2O7", "space_group": "Fd-3m", "property": "point defect", "of": {"defect": "O vacancy", "site": ["O", "8a", 0.125, 0.125, 0.125]}, "method": {"name": "r²SCAN supercell at one k-point, searched from several starting structures in PBEsol, corrected for its size, and set against HSE06's band edges", "program": "VASP 6.6.1, with our DFT code for the band edges and the permittivity, and pydefect 0.10.1 for the correction", "known_error": "Seven anion vacancies' levels were 0.6 eV from measured ones on average; formation energies were 0.5 eV off for Schottky and Frenkel pairs, nearly all in halides, and a like calculation of neutral oxygen vacancies was 0.8 eV off."}, "notes": ["Charges from +2 to 0 were calculated, in a supercell of 88 atoms whose images lie 10.4 Å apart. There, at one mean-value k-point, away from Γ, VASP relaxed seven defect structures with PBEsol, and then, with r²SCAN, the best at each charge that the defect held. A relaxation stops, often at its first step in the second functional, once it is predicted to gain under 4 meV more in the first or 8 meV in the second, and that gain is counted. One that runs out of steps may have up to 50 meV left. The size correction (after Kumagai and Oba) uses a static permittivity of 34. Of two sites it is on the one that is lowest at a charge of +2, by 2.12 eV in PBEsol. Its other charges were started only there, and on another site its levels may differ.", "The remaining notes are on the crystal's structure and ground state.", "The ground state's two gaps alone don't show whether spin–orbit coupling has inverted the bands.", "With spin–orbit coupling a gap in r²SCAN is usually too narrow, unless the bands are inverted, so it needn't be nearer the real one than the gap without."], "caution": "Some of these results are doubtful; see the notes after them.", "structure": {"origin_choice": 2, "cell": {"a": 10.423}, "sites": [["Bi", "16c", 0, 0, 0], ["Pt", "16d", 0.5, 0.5, 0.5], ["O", "8a", 0.125, 0.125, 0.125], ["O", "48f", 0.4183, 0.125, 0.125]], "relaxed_in": "r²SCAN", "starting_structure": "a calculated one from the Materials Project"}, "values": {"host_band_gap_eV": 2.09, "stable_charges": [2, 1], "further_charges_may_be_stable": true, "transition_levels": [{"charges": "+2/+1", "above_valence_band_eV": null, "below_conduction_band_eV": null}], "formation_energy_with_fermi_level_at_valence_band_top_eV": {"+2": -1.89, "+1": null}, "formation_energy_with_fermi_level_in_mid_gap_eV": 0.2, "growth_for_these_energies": {"chemical_potentials_from_elements_at_0_K_eV": {"O": -1.08}, "in_equilibrium_with": ["the phases into which the crystal would decompose, in its place", "solid Bi₂O₃ from the Materials Project", "solid BiPt₂O₄ from our own calculations", "solid Bi₃Pt₃O₁₁ from the Materials Project"]}, "unpaired_electrons": {"+2": 0, "+1": 1}}, "ground_state": {"method": "r²SCAN", "program": "our DFT code", "energy_above_hull_meV_per_atom": 11, "magnetic_order": "none"}, "notes_on_the_results": {"notes": ["Aligned by the mean electrostatic potential, HSE06's valence-band top lies 0.71 eV below r²SCAN's, and its conduction-band bottom 0.39 eV above r²SCAN's, whose gap is 0.99 eV with the supercell's settings. These values leave out spin–orbit coupling, which narrows the ground state's gap by 0.25 eV. Unless it is said below, a deep level stays put while those edges move, so its depth changes by that edge's shift.", "It isn't known whether the defect can turn negative.", "At a charge of +2, its 4 nearest Bi (at first 2.26 Å away) move about 0.1 Å inwards. At a charge of +1 the defect has the localised electron. 40% of its orbital is on one Pt, with 18% in all on two O nearby. The Pt's 6 bonds to O, of 2.04 Å, lengthen by between 0.01 and 0.12 Å.", "By these energies the crystal can't form from O₂ at 1000 K and 1 bar (−1.10 eV for O), so, of the growths that its competing phases allow, the one that needs the least of that gas is taken, whether or not it is the best. These energies put the crystal 11 meV per atom above its competing phases of other formulas, which is within the functional's error, so it is taken as level with them, which narrows the chemical potentials' range or fixes them.", "The following capture's numbers are only for information, and aren't settled, since the energy of one of its two charges isn't. At a charge of +1 the defect can capture a hole from the valence-band top, which frees 1.79 eV. The atoms then move, by 2.0 amu^½ Å in mass-weighted distance, and give 0.52 eV to phonons, so the emission peaks at 1.27 eV. Of that relaxation, 0.18 eV is the correction for the cell's size, mostly for the ions' polarisation beyond it. The motion and its forces are only those within the cell. By the forces that set off that motion, the phonons' mean energy is 51 meV, and so the Huang–Rhys factor is 10. That makes the band 0.38 eV wide at half its height in the cold, and 0.44 eV at 300 K. The two states' parabolas cross 0.78 eV up, which is the classical barrier to capture without light. Any error in HSE06's gap passes into these energies.", "At a charge of +1 the electron is loosely trapped. In our tests such ones came out up to 1.1 eV deeper than in HSE06, so that charge's energy and levels aren't settled. Whether a charge more negative than +1 is stable isn't known, since that turns on an energy that this method can't give.", "These numbers aren't settled, and are only for information. With the Fermi level at the valence-band top, the formation energy came out at −0.10 eV at a charge of +1 and 1.98 eV or less at 0. A bound isn't a run's energy, but that of the next charge with a weakly bound carrier added. A localised carrier's energy is from an orbital of the distorted cell without it, and moves with its band edge from r²SCAN to HSE06. Counted from the valence-band top, the runs put the level (+2/+1) at 1.79 eV.", "With the Fermi level less than 0.94 eV above the valence-band top its energy is below zero, so it would form until it had pushed the Fermi level back.", "The remaining notes are on the crystal's structure and ground state.", "In our tests on compounds of Rh, Ir, Pd, Pt or Au with oxygen or a halogen, so narrow a gap in r²SCAN was typically 45 to 65% narrower than HSE06's, which may itself be too wide."]}, "run_times": {"this_property": ["Our DFT code, HSE06 single point (22 atoms, 4×4×4 k-mesh): 23 s on 16 vCPUs (AMD EPYC).", "Our DFT code, r²SCAN single point with band energies (22 atoms, 4×4×4 k-mesh, bands at 4 k-points): 14 s on 4 vCPUs (Intel Xeon).", "Our DFT code, r²SCAN DFPT Γ-point phonons, permittivity and Born charges with their ground state (22 atoms, 5×5×5 k-mesh, further k-points of its own for the field's response): 86 s on 16 vCPUs (AMD EPYC).", "Our DFT code, r²SCAN DFPT Γ-point phonons with their ground state (22 atoms, 7×7×7 k-mesh): 2.9 min on 16 vCPUs (AMD EPYC).", "pydefect, finite-size charge corrections, 8 runs: 1 to 7 s each on 4 vCPUs, summing to 21 s.", "Its runs, timed or not, include those on the perfect crystal, and any on an element, but not those behind its hull of competing phases."]}}